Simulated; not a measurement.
{"formula": "ZrSnS4", "space_group": "C2/m", "property": "band gap", "method": {"name": "HSE06, without phonons or spin–orbit coupling, but for the values that name the coupling", "program": "dft"}, "notes": ["HSE06's band edges were sought on its k-mesh, at points where the ground state's bands lie at or near their edges, and where its own levels pointed to a narrower gap. So a place that symmetry doesn't fix is usually taken from those bands, and is only rough.", "The change that spin–orbit coupling makes to the gap is from HSE06 made self-consistent with it.", "Coordinates of k are in the reciprocal axes of the conventional cell."], "structure": {"cell": {"a": 13.367, "b": 3.657, "c": 6.417, "beta": 117.48}, "sites": [["Zr", "2a", 0, 0, 0], ["Sn", "2d", 0, 0.5, 0.5], ["S", "4i", 0.123, 0, 0.4576], ["S", "4i", 0.3773, 0, 0.0445]], "relaxed_in": "r²SCAN+rVV10", "starting_structure": "a calculated one from the Alexandria database"}, "values": {"band_gap_eV": 0.85, "gap_type": "indirect", "valence_top_at": "Γ", "conduction_bottom_at": "near k = (1, 0.47, −0.5)", "least_direct_gap_eV": 1.39, "least_direct_gap_at": "Γ", "band_gap_with_spin_orbit_eV": 0.84, "least_direct_gap_with_spin_orbit_eV": 1.38}, "ground_state": {"method": "r²SCAN+rVV10", "program": "dft", "energy_above_hull_meV_per_atom": 67, "band_gap_eV": 0.33, "band_gap_with_spin_orbit_eV": 0.33, "magnetic_order": "none"}, "notes_on_the_results": {"on_the_method": {"known_error": "In our tests on 27 semiconductors to which it gave under 1 eV, HSE06 missed the measured gap by 0.2 eV on average."}}, "run_times": {"this_property": ["HSE06 single point with band energies, 2 runs (6 atoms): 7 s (36 k-points, bands at 1 k-point) and 18 s (135 k-points, bands at 5 k-points) on 16 vCPUs (AMD EPYC).", "HSE06+SOC single point with band energies (6 atoms, 36 k-points, bands at 1 k-point): 50 s on 16 vCPUs (AMD EPYC).", "Together these used 20 vCPU-minutes."]}}